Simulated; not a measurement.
{"conductor": "RuSi (CsCl type)", "space_group": "Pm-3m (221)", "shape": "a free-standing (110) film", "atoms_in_the_bare_cut's_repeat": "Ru2Si2", "nominal_thickness_nm_at_r²SCAN's_lattice": 0.41, "series": ["The (110) films of RuSi (CsCl type)"], "about": "The ballistic conductance counts the channels that are open along the current, with the atoms at rest. It's the most that this perfect periodic structure could pass, with ideal contacts, and isn't a resistivity: a real line conducts far less once it's longer than a mean free path, and roughness can scatter its surface's states most.", "method": "Plane-wave PAW DFT in VASP, in r²SCAN, PBEsol, RPBE and PBEsol+SOC, at 450 eV, with the datasets Si and Ru_pv, about 15 Å of vacuum and no dipole correction. The structure is r²SCAN's, and in PBEsol and RPBE it's scaled evenly to that method's own bulk volume, without being relaxed again. PBEsol+SOC adds spin–orbit coupling to PBEsol's converged potential, without further self-consistency. The self-consistent run, which gives the work function, has a Gaussian smearing of 0.06 eV, and k-points that span 60 Å or more. In its fixed potential we took the bands and their slopes at 488 k-points in r²SCAN, on a mesh that is 2 times as fine near the Fermi level. Our own script then continued each level linearly across its cell of that mesh, found the chemical potential at 300 K, and averaged the number of open channels over the electrons' energies. The bulk's values are calculated likewise, along the same direction. The nominal thickness is that of a layer that holds the conductor's atoms at the bulk's mean volume for an atom. The excess energy is at 0 K, over as much of the bulk crystal as its atoms make. 1 fΩ m² is 10⁻¹⁵ Ω m², and one quantum is 77.5 µS.", "structure_found_by": "It's a flat cut through the crystal. It keeps r²SCAN's bulk lattice along its plane, in the shortest repeat. PBEsol relaxed all its atoms, both as cut and from a shaken start with no symmetry. The shaken one ended no lower, to within 4 meV, so r²SCAN then relaxed the other. Longer repeats and other packings weren't searched, so it needn't be the lowest form, and a real film might reconstruct or break up. r²SCAN's relaxation has 0.1 eV of smearing, and k-points that span 40 Å or more. With those it also tried a start with parallel moments and one with mixed signs. No moment of 0.1 μB stayed that lowers the cell by 3 meV, so the final runs start with no spin.", "tests": "Our sums gave free electrons' exact conductance within 1% in one, two and three dimensions, but they can miscount at a node or a small gap, usually upwards, unless the mesh there is very fine. Several metals' bulk conductances are within about 1% of those that a second code, our DFT code, gave by another method, and CoSi's and CuAl2's within 3%. A finer mesh moved most tested bulks' by at most about 1%. In seven films, of Cu, Ru, Mo, NiAl, MoP, CoSi and NbAs, a cutoff of 600 eV, 5 Å more vacuum, denser k-points or a finer mesh for the bands moved r²SCAN's conductance by at most 1.1%, its excess energy by 0.4% and its work function by 0.03 eV (0.7%). ", "lab_check": "The conductance hasn't been checked against measurements. The work functions missed our check, on 24 clean faces of ten elements, in films of 1.5 nm or more, against Derry, Kern and Worth's recommended values (as arXiv:1902.07811 quotes them). On average r²SCAN's were 0.28 eV (5.9%) off, PBEsol's 0.20 eV (4.2%) and RPBE's 0.41 eV (8.7%), mostly too low, where our mark was 5%. Their changes between faces were 38 to 43% off, against a mark of 35%, though about 89% had the right sign.", "results": {"r²SCAN": {"ballistic_conductance_along": {"[001]": {"in_quanta_of_2e2_over_h_per_nm_of_width": 5.11, "per_area_of_the_cross_section_per_fOhm_m2": 0.96, "the_bulk's_per_fOhm_m2": 0.433, "over_the_bulk's": 2.21, "quanta_with_the_chemical_potential_shifted_by_eV": {"-0.2": 5.17, "-0.1": 5.03, "+0.1": 5.14, "+0.2": 5.05}, "conductivity_over_the_bulk's_if_all_states_had_one_lifetime": 1.03}, "[1-10]": {"in_quanta_of_2e2_over_h_per_nm_of_width": 5.4, "per_area_of_the_cross_section_per_fOhm_m2": 1.01, "the_bulk's_per_fOhm_m2": 0.431, "over_the_bulk's": 2.36, "quanta_with_the_chemical_potential_shifted_by_eV": {"-0.2": 5.71, "-0.1": 5.49, "+0.1": 5.31, "+0.2": 5.27}, "conductivity_over_the_bulk's_if_all_states_had_one_lifetime": 1.21}}, "density_of_states_at_the_chemical_potential_per_eV_and_atom_of_the_conductor": 0.621, "the_bulk's_density_of_states": 0.118, "work_function_eV": 4.76, "excess_energy_eV_per_atom": 0.712, "excess_energy_per_nominal_surface_J_m2": 1.9}, "PBEsol": {"lengths_scaled_by": 0.9982, "ballistic_conductance_along": {"[001]": {"in_quanta_of_2e2_over_h_per_nm_of_width": 5.25, "per_area_of_the_cross_section_per_fOhm_m2": 0.989, "the_bulk's_per_fOhm_m2": 0.455, "over_the_bulk's": 2.17, "quanta_with_the_chemical_potential_shifted_by_eV": {"-0.2": 5.58, "-0.1": 5.33, "+0.1": 5.24, "+0.2": 4.96}, "conductivity_over_the_bulk's_if_all_states_had_one_lifetime": 0.949}, "[1-10]": {"in_quanta_of_2e2_over_h_per_nm_of_width": 5.43, "per_area_of_the_cross_section_per_fOhm_m2": 1.02, "the_bulk's_per_fOhm_m2": 0.451, "over_the_bulk's": 2.26, "quanta_with_the_chemical_potential_shifted_by_eV": {"-0.2": 6.28, "-0.1": 5.63, "+0.1": 5.47, "+0.2": 5.53}, "conductivity_over_the_bulk's_if_all_states_had_one_lifetime": 1.1}}, "density_of_states_at_the_chemical_potential_per_eV_and_atom_of_the_conductor": 0.732, "the_bulk's_density_of_states": 0.129, "work_function_eV": 4.87, "excess_energy_eV_per_atom": 0.794, "excess_energy_per_nominal_surface_J_m2": 2.12}, "RPBE": {"lengths_scaled_by": 1.011, "ballistic_conductance_along": {"[001]": {"in_quanta_of_2e2_over_h_per_nm_of_width": 5.04, "per_area_of_the_cross_section_per_fOhm_m2": 0.936, "the_bulk's_per_fOhm_m2": 0.444, "over_the_bulk's": 2.11, "quanta_with_the_chemical_potential_shifted_by_eV": {"-0.2": 5.5, "-0.1": 5.09, "+0.1": 5.01, "+0.2": 4.77}, "conductivity_over_the_bulk's_if_all_states_had_one_lifetime": 0.937}, "[1-10]": {"in_quanta_of_2e2_over_h_per_nm_of_width": 5.29, "per_area_of_the_cross_section_per_fOhm_m2": 0.982, "the_bulk's_per_fOhm_m2": 0.441, "over_the_bulk's": 2.23, "quanta_with_the_chemical_potential_shifted_by_eV": {"-0.2": 6.05, "-0.1": 5.45, "+0.1": 5.22, "+0.2": 5.49}, "conductivity_over_the_bulk's_if_all_states_had_one_lifetime": 1.09}}, "density_of_states_at_the_chemical_potential_per_eV_and_atom_of_the_conductor": 0.729, "the_bulk's_density_of_states": 0.135, "work_function_eV": 4.61, "excess_energy_eV_per_atom": 0.617, "excess_energy_per_nominal_surface_J_m2": 1.61}, "PBEsol+SOC": {"lengths_scaled_by": 0.9982, "ballistic_conductance_along": {"[001]": {"in_quanta_of_2e2_over_h_per_nm_of_width": 5.16, "per_area_of_the_cross_section_per_fOhm_m2": 0.972, "the_bulk's_per_fOhm_m2": 0.439, "over_the_bulk's": 2.21, "quanta_with_the_chemical_potential_shifted_by_eV": {"-0.2": 5.43, "-0.1": 5.23, "+0.1": 5.08, "+0.2": 5.05}, "conductivity_over_the_bulk's_if_all_states_had_one_lifetime": 0.956}, "[1-10]": {"in_quanta_of_2e2_over_h_per_nm_of_width": 4.89, "per_area_of_the_cross_section_per_fOhm_m2": 0.92, "the_bulk's_per_fOhm_m2": 0.431, "over_the_bulk's": 2.14, "quanta_with_the_chemical_potential_shifted_by_eV": {"-0.2": 5.89, "-0.1": 5.25, "+0.1": 4.76, "+0.2": 5.2}, "conductivity_over_the_bulk's_if_all_states_had_one_lifetime": 1.06}}, "density_of_states_at_the_chemical_potential_per_eV_and_atom_of_the_conductor": 0.744, "the_bulk's_density_of_states": 0.129}}, "agreement_on_the_conductance_per_area": {"[001]": {"range_across_methods_as_percent_of_their_mean": 5, "it_is": "above the bulk's in every method"}, "[1-10]": {"range_across_methods_as_percent_of_their_mean": 10, "it_is": "above the bulk's in every method"}}, "inside_the_film": {"about": "In r²SCAN. The shares of the conductance along [001] weigh each state by its projections on the atoms' spheres, which favour d orbitals.", "layers": 2, "spacings_of_the_top_layers_in_the_bulk_and_here_A": [[2.062, 1.975]], "percent_of_the_conductance_by_layer_from_the_top": [["RuSi", 50.0], ["RuSi", 50.0]]}, "structure_in_r²SCAN": {"repeat_A": [[2.9158, 0.0, 0.0], [0.0, 4.1235, 0.0]], "currents'_directions": {"[001]": [1.0, 0.0, 0.0], "[1-10]": [0.0, 1.0, 0.0]}, "atoms_A": [["Ru", 2.916, 0.0, 7.544], ["Si", 1.458, 2.062, 7.581], ["Ru", 2.916, 2.062, 9.556], ["Si", 1.458, 0.0, 9.519]]}, "run_times": ["r²SCAN relaxation of a bulk crystal, in VASP, 2 runs (2 atoms): 12 to 34 s each on 16 vCPUs (AMD EPYC).", "r²SCAN bands of a bulk crystal, in VASP (2 atoms): 191 s on 16 vCPUs (AMD EPYC).", "PBEsol relaxation of a bulk crystal, in VASP, 2 runs (2 atoms): 7 to 14 s each on 16 vCPUs (Intel Xeon).", "PBEsol bands of a bulk crystal, in VASP (2 atoms): 105 s on 16 vCPUs (Intel Xeon).", "RPBE relaxation of a bulk crystal, in VASP, 2 runs (2 atoms): 9 to 11 s each on 16 vCPUs (AMD EPYC).", "RPBE bands of a bulk crystal, in VASP (2 atoms): 84 s on 16 vCPUs (Intel Xeon).", "PBEsol bands with spin–orbit coupling of a bulk crystal, in VASP (2 atoms): 659 s on 16 vCPUs (AMD EPYC).", "PBEsol relaxation of a film, in VASP, 2 runs (4 atoms): 29 to 136 s each on 16 vCPUs (AMD EPYC).", "r²SCAN relaxation of a film, in VASP (4 atoms): 123 s on 16 vCPUs (AMD EPYC).", "r²SCAN single point of a film, in VASP, 2 runs (4 atoms): 98 to 294 s each on 16 vCPUs (AMD EPYC).", "r²SCAN bands of a film, in VASP (4 atoms): 598 s on 16 vCPUs (AMD EPYC).", "r²SCAN single point of a bulk crystal, in VASP (2 atoms): 185 s on 16 vCPUs (AMD EPYC).", "PBEsol bands of a film, in VASP (4 atoms): 276 s on 16 vCPUs (AMD EPYC).", "PBEsol single point of a bulk crystal, in VASP (2 atoms): 39 s on 16 vCPUs (AMD EPYC).", "RPBE bands of a film, in VASP (4 atoms): 213 s on 16 vCPUs (AMD EPYC).", "RPBE single point of a bulk crystal, in VASP (2 atoms): 36 s on 16 vCPUs (AMD EPYC).", "PBEsol bands with spin–orbit coupling of a film, in VASP (4 atoms): 1,174 s on 16 vCPUs (AMD EPYC)."]}